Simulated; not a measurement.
{"formula": "C17H12O5", "space_group": "P-1", "property": "Bader charges", "method": {"name": "r²SCAN+rVV10, with Bader's analysis of the density", "program": "our DFT code", "known_error": "In our tests on over 100 crystals, our DFT code's and VASP's mean charges of an element differed by 0.01 e in the median, and by about 0.3 e at most, in perchlorates, where our DFT code's match a calculation with all the electrons."}, "notes": ["Sites are numbered by element in the order of the structure's list, and are given only where an element's atoms differ by 0.05 e or more.", "A Bader charge is not an oxidation state: in a salt it's usually smaller, and in an alloy it also counts how the atoms share the space.", "Our own script averages the atoms' charges, and gives any maximum of the density on a bond between two like atoms of a non-metal or metalloid to those atoms.", "The remaining notes are on the crystal's structure and ground state.", "In a crystal of molecules, the gap in r²SCAN+rVV10 was typically 35 to 45% narrower than by G₀W₀ in our tests."], "caution": "The crystal's structure or ground state is in some doubt; see the notes after the results.", "values": {"mean_charges_e": {"C": 0.29, "H": 0.09, "O": -1.19}, "charges_of_unlike_sites_e": {"C1": 0.48, "C2": 0.03, "C3": 0.02, "C4": 1.56, "C5": 0.48, "C6": -0.03, "C7": 0.04, "C8": -0.02, "C9": 0.01, "C10": -0.02, "C11": 0.42, "C12": -0.02, "C13": -0.01, "C14": -0.02, "C15": 1.53, "C16": 0.53, "C17": -0.02, "H1": 0.07, "H2": 0.08, "H3": 0.07, "H4": 0.11, "H5": 0.06, "H6": 0.07, "H7": 0.15, "H8": 0.08, "H9": 0.1, "H10": 0.06, "H11": 0.12, "H12": 0.04, "O1": -1.24, "O2": -1.17, "O3": -1.16, "O4": -1.17, "O5": -1.23}, "mean_basin_volumes_Å3": {"C": 9.4, "H": 6.1, "O": 15.8}}, "structure": {"cell": {"a": 3.962, "b": 10.691, "c": 15.124, "alpha": 86.05, "beta": 83.13, "gamma": 84.03}, "sites": [["C", "2i", -0.006, 0.3467, 0.1391], ["C", "2i", 0.0724, 0.7823, 0.8438], ["C", "2i", 0.061, 0.0044, 0.1063], ["C", "2i", 0.1081, 0.5581, 0.7221], ["C", "2i", 0.1007, 0.1324, 0.0959], ["C", "2i", 0.1558, 0.039, 0.8224], ["C", "2i", 0.2109, 0.3842, 0.0686], ["C", "2i", 0.2437, 0.4389, 0.5893], ["C", "2i", 0.2854, 0.448, 0.6787], ["C", "2i", 0.2921, 0.8287, 0.7722], ["C", "2i", 0.2956, 0.8728, 0.5451], ["C", "2i", 0.3313, 0.9559, 0.7613], ["C", "2i", 0.3744, 0.7518, 0.3234], ["C", "2i", 0.3885, 0.3364, 0.5425], ["C", "2i", 0.3855, 0.2947, 0.0081], ["C", "2i", 0.4198, 0.7601, 0.4132], ["C", "2i", 0.4802, 0.3512, 0.7225], ["H", "2i", 0.0936, 0.515, 0.557], ["H", "2i", 0.1583, 0.9623, 0.5636], ["H", "2i", 0.191, 0.1386, 0.8149], ["H", "2i", 0.2033, 0.941, 0.0595], ["H", "2i", 0.1799, 0.7953, 0.5844], ["H", "2i", 0.2192, 0.8269, 0.2913], ["H", "2i", 0.2622, 0.4821, 0.0573], ["H", "2i", 0.3528, 0.3325, 0.4729], ["H", "2i", 0.4373, 0.7634, 0.7272], ["H", "2i", 0.5047, 0.9906, 0.7063], ["H", "2i", 0.484, 0.6436, 0.2079], ["H", "2i", 0.5629, 0.8716, 0.5569], ["O", "2i", 0.0853, 0.3622, 0.3116], ["O", "2i", 0.1778, 0.5612, 0.8086], ["O", "2i", 0.2676, 0.8645, 0.4522], ["O", "2i", 0.3171, 0.1707, 0.0248], ["O", "2i", 0.4073, 0.6832, 0.0556]], "relaxed_in": "r²SCAN+rVV10", "starting_structure": "a measured one from the Crystallography Open Database"}, "ground_state": {"method": "r²SCAN+rVV10", "program": "our DFT code", "energy_above_hull_meV_per_atom": 240, "magnetic_order": "none"}, "notes_on_the_results": {"notes": ["The remaining notes are on the crystal's structure and ground state.", "Its volume ends 8% smaller and its cell's a ends 9% shorter than in the measured structure from which it began. The calculation leaves out thermal and zero-point expansion."]}, "run_times": {"this_property": ["Our DFT code, r²SCAN+rVV10 single point with Bader charges (68 atoms, 64 k-points): 31 s on 16 vCPUs (AMD EPYC)."]}}